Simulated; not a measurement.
{"material": "amorphous Hf₇₅Al₂₅ oxide", "family": "amorphous high-κ oxides", "design": {"base": "Hf", "second": "Al", "second_percent": 25, "third": null, "third_percent": 0, "fourth": null, "fourth_percent": 0, "nitrogen": 0}, "nominal_atomic_percent": {"Al": 8.7, "Hf": 26.09, "O": 65.22}, "method": "One cell of this glass, which learned potentials quenched from the melt and DFT then relaxed. One cell's values scatter about the glass's. Springs kept the hot anions from pairing. So fast a quench leaves more disorder than a real glass has, and the composition may really crystallise or unmix. VASP then calculated the cells in r²SCAN+rVV10 at one k-point, without spin. A cell counts as relaxed if no force is over 0.15 eV/Å. A learned potential proposes how the ions follow a strain or a field, and directions in which it slides are pinned. That can leave one cell's modulus a fifth too high. The moduli are Voigt's averages, an upper bound. Neighbours are counted within 1.32 times the cation's usual distance to its three nearest anions, and their means are over the cations. The mean bond length averages each kind of bond's median. The formation energy is from the elements' crystals and molecules, whose runs had their own cutoff and k-meshes, with no correction. The electrons' responses are plain r²SCAN's. The spectrum is of independent electrons on a finer mesh, with the empty bands raised by HSE06's shift. Tauc's line is fitted where α is 30,000 to 200,000 per cm, and no gap is given where it ends well below the cells' lowest transitions. The index is at 633 nm, from ε∞ in a finite field, with that spectrum's dispersion.", "check_against_measurements": {"summary": "Against measurements on dense films and bulk glasses of oxides and oxynitrides, this method's mean error, and its root-mean-square error in a change, were: density 1% low and 5% (45 cases); Young's modulus 18% low and 21% (29 cases); index 1% high and 3% (34 cases); dielectric constant κ 3% low and 37% (76 cases); Tauc gap 13% low and 23% (31 cases, and 1 with no value). Over amorphous materials of all sorts, they were 1% high and 2% for 50 bond lengths, and 1% high and 13% for 53 coordination numbers. No formation energy or thermal conductivity was compared.", "properties": {"density": {"bar": "met", "least_change_taken_as_resolved": "12%"}, "Young's modulus": {"bar": "missed, with an error in a change of 21% (23% among films), against a bar of 11% and 64% for predicting no change", "least_change_taken_as_resolved": "26%"}, "refractive index": {"bar": "missed, with an error in a change of 4.1% among films, against a bar of 3.5% and 19% for predicting no change", "least_change_taken_as_resolved": "7%"}, "dielectric constant κ": {"bar": "missed, with an error in a change of 37% (45% among films), against a bar of 15% and 90% for predicting no change", "least_change_taken_as_resolved": "57%"}, "Tauc gap": {"bar": "missed, with an error in a change of 23%, against a bar of 9% and 39% for predicting no change", "least_change_taken_as_resolved": "26%"}, "mean bond length": {"bar": "missed, with an error in a change of 2.7% among films, against a bar of 2% and 22% for predicting no change", "least_change_taken_as_resolved": "4%"}, "mean coordination number": {"bar": "missed, with an error in a change of 13% (15% among films), against a bar of 10% and 69% for predicting no change", "least_change_taken_as_resolved": "17%"}}}, "atoms_in_the_cell": {"Al": 8, "Hf": 26, "O": 64}, "density_g_per_cm3": 8.145, "youngs_modulus_gpa": 142.122, "mean_coordination": 5.824, "mean_bond_length_angstrom": 2.039, "formation_energy_ev_per_atom": -3.606, "static_dielectric_constant": 14.312, "refractive_index": 1.998, "tauc_gap_ev": 5.383, "bulk_modulus_gpa": 140.49, "shear_modulus_gpa": 53.373, "electronic_dielectric_constant": 3.887, "hse06_gap_between_levels_at_gamma_ev": 4.718, "failures": [], "structure_from_the_learned_potential": {"cubic_cell_side_angstrom": 10.634, "positions_angstrom": {"Al": [[10.059, 8.893, 8.871], [6.577, 0.212, 3.59], [9.346, 3.995, 8.225], [9.117, 2.127, 4.359], [4.545, 6.122, 6.483], [0.844, 9.777, 3.699], [0.534, 5.65, 3.637], [4.066, 2.997, 6.299]], "Hf": [[3.006, 5.623, 1.573], [0.693, 1.697, 7.183], [7.25, 9.033, 0.648], [0.099, 8.027, 1.09], [3.271, 0.277, 5.031], [1.666, 4.774, 6.236], [3.313, 0.372, 8.522], [1.019, 0.566, 0.118], [1.591, 2.666, 3.123], [6.637, 5.401, 1.165], [3.346, 7.678, 4.199], [5.786, 9.387, 6.536], [5.56, 1.536, 0.417], [4.29, 4.095, 9.542], [9.937, 3.293, 1.087], [8.001, 6.921, 6.836], [1.065, 7.742, 6.626], [8.311, 0.737, 9.325], [0.857, 5.709, 9.741], [6.504, 2.134, 7.192], [4.926, 2.949, 3.423], [8.964, 10.24, 6.035], [3.584, 9.408, 1.43], [7.15, 5.074, 4.435], [5.251, 7.5, 9.368], [8.43, 8.014, 3.561]], "O": [[8.356, 3.62, 4.747], [7.255, 0.166, 7.086], [2.497, 4.57, 10.297], [1.317, 9.477, 1.99], [2.812, 6.81, 6.156], [3.74, 4.668, 5.738], [1.463, 1.278, 8.99], [9.862, 9.43, 4.292], [1.278, 2.161, 1.216], [1.752, 8.855, 4.957], [9.701, 1.614, 10.513], [3.551, 9.566, 3.494], [7.275, 0.41, 0.534], [4.442, 9.271, 8.147], [10.192, 4.203, 9.809], [0.052, 3.615, 7.166], [3.941, 7.424, 2.215], [10.118, 1.307, 5.603], [10.039, 2.31, 2.9], [6.868, 9.338, 2.745], [2.262, 6.13, 3.444], [0.973, 3.988, 4.486], [6.304, 5.718, 6.114], [4.537, 1.117, 6.904], [8.242, 9.339, 9.465], [5.75, 2.949, 5.317], [5.7, 4.7, 2.974], [6.505, 7.857, 7.829], [1.131, 8.765, 8.254], [0.382, 6.202, 5.399], [5.176, 8.972, 0.198], [4.419, 5.986, 8.299], [4.188, 0.638, 1.57], [3.288, 3.675, 2.395], [5.351, 10.561, 4.87], [5.124, 3.487, 7.776], [8.569, 5.482, 7.933], [6.363, 1.37, 9.116], [8.202, 4.217, 1.192], [4.899, 7.789, 5.501], [1.758, 6.89, 0.601], [10.301, 7.044, 2.887], [1.561, 0.734, 3.893], [1.204, 5.974, 7.874], [7.531, 8.786, 5.454], [7.964, 0.783, 4.51], [10.156, 7.23, 9.917], [9.843, 0.171, 7.907], [8.305, 2.585, 8.034], [2.41, 2.932, 7.002], [8.884, 8.543, 1.61], [5.671, 3.557, 0.34], [3.383, 2.228, 4.584], [9.559, 8.313, 7.099], [6.195, 1.695, 2.617], [7.33, 6.469, 2.744], [0.641, 4.618, 2.012], [6.903, 7.032, 10.534], [3.972, 1.961, 9.708], [2.707, 10.083, 10.331], [4.681, 5.828, 0.231], [10.498, 9.652, 10.469], [2.16, 0.267, 6.715], [8.517, 6.464, 4.94]]}}, "structure_relaxed_by_dft": {"cubic_cell_side_angstrom": 10.623, "positions_angstrom": {"Al": [[10.053, 8.88, 8.868], [6.565, 0.217, 3.586], [9.337, 3.988, 8.216], [9.103, 2.115, 4.357], [4.535, 6.113, 6.469], [0.852, 9.755, 3.705], [0.522, 5.645, 3.634], [4.068, 2.99, 6.281]], "Hf": [[2.991, 5.61, 1.573], [0.697, 1.699, 7.177], [7.245, 9.021, 0.652], [0.095, 8.018, 1.09], [3.267, 0.265, 5.03], [1.666, 4.777, 6.22], [3.296, 0.366, 8.514], [0.999, 0.581, 0.112], [1.587, 2.655, 3.124], [6.618, 5.398, 1.166], [3.363, 7.664, 4.18], [5.79, 9.384, 6.547], [5.556, 1.532, 0.408], [4.276, 4.081, 9.527], [9.928, 3.289, 1.082], [7.987, 6.912, 6.821], [1.068, 7.737, 6.623], [8.293, 0.727, 9.305], [0.856, 5.705, 9.724], [6.498, 2.132, 7.172], [4.916, 2.937, 3.412], [8.967, 10.219, 6.038], [3.578, 9.408, 1.43], [7.146, 5.07, 4.419], [5.234, 7.492, 9.36], [8.415, 8.008, 3.559]], "O": [[8.346, 3.608, 4.754], [7.266, 0.166, 7.096], [2.488, 4.562, 10.279], [1.328, 9.445, 2.001], [2.809, 6.782, 6.133], [3.748, 4.656, 5.707], [1.465, 1.296, 8.981], [9.868, 9.398, 4.307], [1.276, 2.166, 1.219], [1.783, 8.856, 4.966], [9.69, 1.612, 10.494], [3.558, 9.551, 3.484], [7.273, 0.409, 0.52], [4.438, 9.261, 8.146], [10.174, 4.204, 9.8], [0.061, 3.621, 7.162], [3.948, 7.408, 2.203], [10.105, 1.304, 5.6], [10.022, 2.307, 2.898], [6.844, 9.33, 2.742], [2.242, 6.137, 3.431], [0.969, 3.986, 4.476], [6.291, 5.734, 6.088], [4.531, 1.109, 6.897], [8.245, 9.319, 9.453], [5.743, 2.93, 5.301], [5.697, 4.69, 2.969], [6.501, 7.851, 7.835], [1.149, 8.761, 8.258], [0.377, 6.208, 5.388], [5.166, 8.98, 0.194], [4.412, 5.977, 8.283], [4.174, 0.657, 1.587], [3.279, 3.674, 2.396], [5.35, 10.557, 4.869], [5.121, 3.483, 7.76], [8.542, 5.465, 7.921], [6.345, 1.366, 9.095], [8.196, 4.223, 1.215], [4.885, 7.806, 5.52], [1.751, 6.878, 0.594], [10.263, 7.02, 2.872], [1.56, 0.726, 3.892], [1.2, 5.981, 7.856], [7.523, 8.769, 5.46], [7.957, 0.767, 4.51], [10.139, 7.224, 9.907], [9.85, 0.156, 7.902], [8.301, 2.574, 8.026], [2.418, 2.936, 6.989], [8.886, 8.582, 1.629], [5.677, 3.548, 0.332], [3.377, 2.215, 4.577], [9.558, 8.294, 7.095], [6.204, 1.697, 2.606], [7.298, 6.483, 2.739], [0.646, 4.613, 2.0], [6.886, 7.035, 10.531], [3.964, 1.961, 9.698], [2.703, 10.089, 10.325], [4.671, 5.81, 0.226], [10.492, 9.638, 10.464], [2.149, 0.272, 6.712], [8.511, 6.45, 4.928]]}}, "run_times": ["melt and quench on the learned potential PET-MAD-S 1.6 (with VASP's single points, to correct its pressure), 4 runs (98 to 103 atoms): 3,631 to 8,728 s each on 4 vCPUs (AMD EPYC, Intel Xeon).", "r²SCAN+rVV10 relaxation in VASP, 6 runs (98 to 103 atoms): 224 to 883 s each on 16 vCPUs (AMD EPYC, Intel Xeon).", "r²SCAN response to a field in VASP, 4 runs (98 to 103 atoms): 670 to 1,563 s each on 16 vCPUs (AMD EPYC, Intel Xeon).", "r²SCAN+rVV10 force constants in VASP, 4 runs (98 to 103 atoms): 366 to 788 s each on 16 vCPUs (AMD EPYC, Intel Xeon).", "r²SCAN+rVV10 elastic constants in VASP, 6 runs (98 to 103 atoms): 684 to 1,258 s each on 16 vCPUs (AMD EPYC, Intel Xeon).", "HSE06 levels in VASP, 4 runs (98 to 103 atoms): 146 to 222 s each on 16 vCPUs (AMD EPYC, Intel Xeon).", "r²SCAN optical spectrum in VASP, 4 runs (98 to 103 atoms): 454 to 995 s each on 16 vCPUs (AMD EPYC).", "melt and quench on the learned potential PET-MAD-S 1.6, 2 runs (98 to 103 atoms): 4,711 to 4,718 s each on 4 vCPUs (AMD EPYC)."]}